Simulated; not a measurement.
{"formula": "ScFeP", "space_group": "P-62m", "property": "magnetic ordering temperature, exchange couplings and magnons", "method": {"name": "r²SCAN linear response, with a classical Monte Carlo", "program": "The DFT code and UppASD 6.0.2"}, "notes": ["The spins are turned slightly, with all the electrons free to relax, and the energy is mapped on E = −Σ J e·e over pairs of unit vectors, so a positive J favours parallel spins.", "The model leaves out anisotropy, which can hold a collinear order against a small gain.", "The Curie–Weiss temperature is much rougher than an ordering temperature, and can have the wrong sign where couplings compete.", "A coupling's neighbours are the number of such pairs that an atom of its first site has, on average.", "The remaining notes are on the crystal's structure and ground state.", "r²SCAN puts the magnetic metals Cr, Fe and Co too low in energy beside many of their compounds, so one that has been made can seem unstable, most of all where that element is among its competing phases.", "A non-collinear magnetic order, of which none was calculated, may be lower.", "r²SCAN can give a metal moments that are too large, or that the real one lacks, and can choose the wrong order."], "caution": "Some of these results are doubtful; see the notes after them.", "structure": {"cell": {"a": 6.441, "c": 3.543}, "sites": [["Sc", "3f", 0.4079, 0, 0], ["Fe", "3g", 0.7563, 0, 0.5], ["P", "1a", 0, 0, 0], ["P", "2d", "1/3", "2/3", 0.5]], "relaxed_in": "r²SCAN", "starting_structure": "a calculated one from the Alexandria database"}, "values": {"curie_temperature_K": null, "mean_field_temperature_K": null, "curie_weiss_temperature_K": -197, "model_keeps_the_order": false, "magnon_bandwidth_meV": null, "mean_spins_with_what_they_induce_μB": {"Fe": 1.38}, "chief_couplings": [{"pair": "Fe–Fe", "distance_Å": 2.72, "neighbours": 1.33, "spins": "opposed", "J_meV": -59.6}, {"pair": "Fe–Fe", "distance_Å": 2.72, "neighbours": 0.667, "spins": "parallel", "J_meV": -6.0}, {"pair": "Fe–Fe", "distance_Å": 3.54, "neighbours": 1.33, "spins": "parallel", "J_meV": 56.8}, {"pair": "Fe–Fe", "distance_Å": 3.54, "neighbours": 0.667, "spins": "parallel", "J_meV": 29.3}, {"pair": "Fe–Fe", "distance_Å": 4.31, "neighbours": 1.33, "spins": "opposed", "J_meV": -6.0}, {"pair": "Fe–Fe", "distance_Å": 4.31, "neighbours": 1.33, "spins": "opposed", "J_meV": -2.1}, {"pair": "Fe–Fe", "distance_Å": 4.31, "neighbours": 1.33, "spins": "parallel", "J_meV": 0.5}, {"pair": "Fe–Fe", "distance_Å": 4.47, "neighbours": 1.33, "spins": "parallel", "J_meV": -19.8}, {"pair": "Fe–Fe", "distance_Å": 4.47, "neighbours": 2.67, "spins": "opposed", "J_meV": -8.5}, {"pair": "Fe–Fe", "distance_Å": 5.58, "neighbours": 5.33, "spins": "half opposed", "J_meV": -1.3}, {"pair": "Fe–Fe", "distance_Å": 5.58, "neighbours": 2.67, "spins": "opposed", "J_meV": 0.6}, {"pair": "Fe–Fe", "distance_Å": 6.44, "neighbours": 2, "spins": "parallel", "J_meV": -4.3}, {"pair": "Fe–Fe", "distance_Å": 6.44, "neighbours": 4, "spins": "parallel", "J_meV": 0.7}, {"pair": "Fe–Fe", "distance_Å": 7.09, "neighbours": 1.33, "spins": "parallel", "J_meV": -4.9}, {"pair": "Fe–Fe", "distance_Å": 7.09, "neighbours": 0.667, "spins": "parallel", "J_meV": -0.8}]}, "ground_state": {"method": "r²SCAN", "program": "dft", "energy_above_hull_meV_per_atom": 106, "magnetic_order": "ferrimagnetic"}, "notes_on_the_results": {"notes": ["In this calculation it is a metal. The moment on Sc (0.13 μB) counts as induced, and not as a spin. Induced moments are by Hirshfeld's partitioning.", "All of one atom's couplings add up to: Fe +171 meV. In such a sum each counts as positive where it favours this order. The model fades them out between 12 and 24 Å, and each sum is of the faded ones, though the chief couplings are given whole. Pairs that the crystal's symmetry relates have different couplings in this order, which no Heisenberg model on a rigid lattice would give. The couplings are therefore averaged, and then add up to: Fe +131 meV. In the model, parallel spins lie 91 meV per spin above this order, with the structure held.", "Cooled in UppASD, the model ends in a spiral or canted state, 15 meV per spin below this order. That gain is 18.4% of the cooled state's energy. In that state the Fe–Fe pairs at 2.72 Å that are parallel in this order have a mean cosine of −0.57, and the Fe–Fe pairs at 2.72 Å that are opposed in this order have a mean cosine of −0.45. That is for the averaged couplings. With those that were calculated, a small turn lowers this order's energy.", "In a classical Monte Carlo (UppASD) the cooled state orders at 181 K, against 621 K in mean field. Since that state isn't the collinear order that was calculated, neither of its temperatures is given as a value. Couplings from small turns may not hold so far from the calculated order, so they suggest only that turning some spins would lower it. In a ferrimagnet the Curie–Weiss temperature describes only the susceptibility far above the transition, and says little about the transition itself.", "The response is on a k-mesh of 768 points, with a smearing of 0.1 eV.", "A metal's distant couplings converge slowly. In our test on 142 metals of up to 16 atoms, by the force theorem, a k-mesh 1.5 times as fine, with the couplings faded out by 36 Å, changed the mean-field temperature by a median 1%. It changed those stiffnesses and magnon speeds that we would give as values by a median 3%, and one in ten by over 14%, and it reversed the order's stability against small turns in 9 of the metals.", "The remaining notes are on the crystal's structure and ground state.", "Another structure of this formula, one built by analogy with a form of ScNiP, in space group Pnma, lies 44 meV per atom below the crystal.", "In its magnetic order, a distortion shifts atoms by up to 0.01 Å, which is averaged out in the structure that is given."]}, "run_times": {"this_property": ["r²SCAN single point (9 atoms, 120 k-points, spin-polarised, light settings): 13 s on 4 vCPUs (AMD EPYC).", "r²SCAN single point with exchange couplings (9 atoms, 768 k-points, spin-polarised): 28 min on 16 vCPUs (Intel Xeon).", "UppASD, classical Heisenberg Monte Carlo temperature scan with the model's ground state (3 spins and 2,037 couplings per cell, supercells of some thousands of spins): 8.7 min on 4 vCPUs (Intel Xeon).", "Together these used 8.2 vCPU-hours."]}}